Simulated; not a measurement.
{"formula": "Ce2AuP3", "space_group": "Pnma", "property": "a calculation that gave no result", "of": {"calculation": "the analysis of the shells"}, "method": {"name": "the analysis of the shells, for the crystal as relaxed in r²SCAN", "program": "dft"}, "notes": ["The remaining notes are on the crystal's structure and ground state.", "r²SCAN leaves the 4f electron of trivalent Ce at the Fermi level, which can make an insulator a metal. A partly filled 4f shell has several states in r²SCAN, and a calculation can end in one that is up to 0.1 eV per atom above the lowest.", "r²SCAN can give a metal moments that are too large, or that the real one lacks, and can choose the wrong order."], "caution": "The crystal's structure or ground state is in some doubt; see the notes after the results.", "structure": {"cell": {"a": 7.714, "b": 4.215, "c": 16.162}, "sites": [["Ce", "4c", 0.099, 0.25, 0.2048], ["Ce", "4c", 0.2381, 0.25, 0.4764], ["Au", "4c", 0.0078, 0.25, 0.6489], ["P", "4c", 0.0307, 0.25, 0.9063], ["P", "4c", 0.201, 0.25, 0.7984], ["P", "4c", 0.3853, 0.25, 0.0885]], "relaxed_in": "r²SCAN", "starting_structure": "a measured one from the Crystallography Open Database"}, "ground_state": {"method": "r²SCAN", "program": "dft", "energy_above_hull_meV_per_atom": 0, "magnetic_order": "ferromagnetic", "kind_of_order_is_decided_in_this_method": false}, "notes_on_the_results": {"notes": ["The DFT code has no result, since this run didn't finish.", "The remaining notes are on the crystal's structure and ground state.", "The magnetic order is undecided, since the lowest states are too close to rank with confidence."]}, "run_times": {"this_calculation": ["r²SCAN single point with density of states, with its SCF unconverged, 2 runs (48 atoms, 75 k-points, 324-point k-mesh for the density of states, spin-polarised): 55 to 82 min each on 16 vCPUs (AMD EPYC).", "r²SCAN single point with density of states, out of memory (48 atoms, 75 k-points, 324-point k-mesh for the density of states, spin-polarised): 3 s on 32 vCPUs (AMD EPYC).", "Together these used 36 vCPU-hours."]}}